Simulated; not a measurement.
{"formula": "Fe3Rh3Si2", "space_group": "R3m", "property": "relaxed structure and formation energy", "method": {"name": "r²SCAN", "program": "dft", "known_error": "On magnetic metals in our tests, it missed measured formation enthalpies by 0.08 eV per atom and volumes by 2% on average. Its competing phases and elements may have used any of our builds. Put on one zero, their energies agreed within 0.13 meV per atom in nine of ten, but about one magnetic run in fifty ended in another state."}, "notes": ["A learned potential took the relaxation's first steps, and DFT finished it. No distortion of lower symmetry was looked for, except any that an order of spins or orbitals brings, so the crystal may be unstable against one.", "The hull is built from a list of measured and predicted phases of these elements, in the same method. Most of those were relaxed by a learned potential and then loosely by DFT, which in a few left the potential's cell as it was.", "In our tests the cohesive energies of 22 transition metals missed by 0.4 eV per atom on average, and a compound carries its elements' errors in proportion.", "The states at the Fermi level are averaged over about 0.1 eV.", "A label such as Fe1 counts that element's sites, in the structure's order.", "The formation energy is relative to ferromagnetic bcc Fe, fcc Rh and diamond Si.", "Our list of phases has no other structure of this formula, so none was compared.", "r²SCAN puts the magnetic metals Cr, Fe and Co too low in energy beside many of their compounds, so one that has been made can seem unstable, most of all where that element is among its competing phases. In our tests, the formation energies of CoSb, Co₂P, Zr₂Co, HfCo₂, FeGe, FeSi and Cr₃Si lay about 0.1 to 0.2 eV per atom above measured ones, but those of Pt's alloys with Cr or Fe (CrPt₃, FePt, FePt₃ and Fe₃Pt) lay about as far below.", "r²SCAN can give a metal moments that are too large, or that the real one lacks, and can choose the wrong order."], "structure": {"cell": {"a": 4.136, "c": 20.348}, "sites": [["Fe", "3a", 0, 0, 0], ["Fe", "3a", 0, 0, 0.1203], ["Fe", "3a", 0, 0, 0.4922], ["Rh", "3a", 0, 0, 0.3684], ["Rh", "3a", 0, 0, 0.62], ["Rh", "3a", 0, 0, 0.8725], ["Si", "3a", 0, 0, 0.2427], ["Si", "3a", 0, 0, 0.7486]], "relaxed_in": "r²SCAN", "before_relaxation": {"source": "a guess, made by putting other elements into another crystal's structure, and relaxing or resizing it with learned potentials", "space_group": "R3m", "cell": {"a": 4.138, "c": 20.304}, "sites": [["Fe", "3a", 0, 0, 0], ["Fe", "3a", 0, 0, 0.1207], ["Fe", "3a", 0, 0, 0.4927], ["Rh", "3a", 0, 0, 0.3693], ["Rh", "3a", 0, 0, 0.6202], ["Rh", "3a", 0, 0, 0.8723], ["Si", "3a", 0, 0, 0.2424], ["Si", "3a", 0, 0, 0.7488]]}}, "values": {"formation_energy_eV_per_atom": -0.49, "energy_above_hull_meV_per_atom": 52, "cohesive_energy_eV_per_atom": 5.45, "band_gap_eV": 0.0, "states_at_fermi_level_per_eV_per_atom": 0.51, "unenhanced_sommerfeld_coefficient_mJ_per_K2_per_mol_of_atoms": 1.21, "density_g_per_cm3": 8.8, "volume_Å3_per_atom": 12.56, "magnetic_order": "ferromagnetic", "kind_of_order_is_decided_in_this_method": true, "net_moment_μB_per_formula_unit": 10.65, "dimensions_of_bonding": 3, "is_polar": true, "nearest_neighbours_Å": {"Fe–Fe": 2.45, "Fe–Rh": 2.49, "Fe–Si": 2.49, "Rh–Si": 2.5}, "neighbours": {"Fe1": "1 Fe at 2.45 Å, 7 Rh (3 at 2.49, 3 at 2.57 and 1 at 2.60 Å) and 3 Si at 2.91 Å", "Fe2": "4 Fe (1 at 2.45 and 3 at 2.51 Å), 4 Si (1 at 2.49 and 3 at 2.51 Å) and 6 Rh (3 at 2.95 and 3 at 2.96 Å)", "Fe3": "3 Fe at 2.51 Å, 5 Rh (1 at 2.52, 3 at 2.57 and 1 at 2.60 Å) and 6 Si (3 at 2.85 and 3 at 2.93 Å)", "Rh1": "7 Fe (3 at 2.49, 1 at 2.52 and 3 at 2.95 Å), 4 Si (1 at 2.56 and 3 at 2.57 Å) and 3 Rh at 2.91 Å", "Rh2": "4 Si (3 at 2.55 and 1 at 2.62 Å), 4 Fe (3 at 2.57 and 1 at 2.60 Å) and 6 Rh (3 at 2.90 and 3 at 2.91 Å)", "Rh3": "4 Si (3 at 2.50 and 1 at 2.52 Å), 7 Fe (3 at 2.57, 1 at 2.60 and 3 at 2.96 Å) and 3 Rh at 2.90 Å", "Si1": "7 Fe (1 at 2.49, 3 at 2.93 and 3 at 3.02 Å) and 7 Rh (3 at 2.50, 3 at 2.55 and 1 at 2.56 Å)", "Si2": "9 Fe (3 at 2.51, 3 at 2.85 and 3 at 2.91 Å) and 5 Rh (1 at 2.52, 3 at 2.57 and 1 at 2.62 Å)"}, "lowest_mixture_of_other_formulas": [{"formula": "Fe2RhSi", "space_group": "P4/nmm", "share_of_atoms": 0.429, "formation_energy_eV_per_atom": -0.466, "structure_is_from": "our own calculations"}, {"formula": "Rh3Si2", "space_group": "P-3m1", "share_of_atoms": 0.357, "formation_energy_eV_per_atom": -0.858, "structure_is_from": "the Materials Project"}, {"formula": "Fe3Rh", "space_group": "P4/mmm", "share_of_atoms": 0.214, "formation_energy_eV_per_atom": -0.165, "structure_is_from": "Alexandria"}], "energy_above_that_mixture_meV_per_atom": 52}, "notes_on_the_results": {"notes": ["The relaxed crystal is itself among the listed phases, one built by analogy with a form of Fe₃Co₃Si₂."]}, "run_times": {"relaxation_and_ground_state": ["The learned potential PET-OMat, first guess at the structure, which DFT may not use (8 atoms): 9 s on 4 vCPUs (Intel Xeon).", "r²SCAN single point, 14 runs (8 atoms): from 9 s (108 k-points, spin-polarised) to 40 s (864 k-points, spin-polarised) on 4 vCPUs (Intel Xeon), summing to 5.2 min.", "r²SCAN single point, 15 runs (spin-polarised): from 6 s (16 atoms, 256 k-points, light settings) to 44 s (16 atoms, 250 k-points, light settings) on 16 vCPUs, summing to 4.7 min.", "r²SCAN relaxation, 3 runs (spin-polarised): from 11 s (8 atoms, 392 k-points, 5 steps) to 2.4 min (16 atoms, 210 k-points, 7 steps) on 16 vCPUs, summing to 3.1 min.", "r²SCAN single point with band energies (8 atoms, 864 k-points, bands at 213 k-points, spin-polarised): 38 s on 16 vCPUs (Intel Xeon).", "r²SCAN single point with band energies (8 atoms, 864 k-points, bands at 11 k-points, spin-polarised): 60 s on 4 vCPUs (Intel Xeon).", "Together these used 2.7 vCPU-hours."]}}